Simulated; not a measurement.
{"formula": "Sr2GaNbO6", "space_group": "I4/m", "property": "point defect", "of": {"defect": "Li on Sr's site"}, "method": {"name": "HSE06 supercell at one k-point, with the atoms held where r²SCAN left them after a search in PBEsol, and corrected for its size", "program": "VASP 6.6.1, with our DFT code for the band gap and the permittivities, and pydefect 0.10.1 for the correction", "known_error": "Only two deep acceptors' levels were checked, which were 0.06 and 0.13 eV deeper than measured; it binds localised holes less deeply than our study in r²SCAN, by up to 2 eV in the widest gaps."}, "notes": ["Charges from +3 to −1 were calculated, in a supercell of 60 atoms whose images lie 9.6 Å apart. There, at one mean-value k-point, away from Γ, VASP relaxed 16 defect structures with PBEsol, and then, with r²SCAN, the best at each charge that the defect held. A relaxation stops, often at its first step in the second functional, once it is predicted to gain under 4 meV more in the first or 8 meV in the second, and that gain is counted. One that runs out of steps may have up to 50 meV left. The size correction (after Kumagai and Oba) uses a static permittivity of 28 to 31 by axis.", "This Li has no valence electron left to give once the defect's charge is −1, so at +1 the further holes are on the host's atoms. Only the nearest neighbours are listed, so longer bonds may be left out.", "In such a compound of Nb, HSE06's gap may be too wide as well as too narrow, and the levels' depths err with it.", "The remaining notes are on the crystal's structure and ground state.", "In a wide-gap oxide of Ti, V, Nb, Ta, Mo or W, the gap in r²SCAN is typically 0 to 15% below the measured edge of absorption, by our tests."], "caution": "Some of these results are doubtful; see the notes after them.", "values": {"host_band_gap_eV": 4.96, "stable_charges": [1, -1], "transition_levels": [{"charges": "+1/-1", "above_valence_band_eV": 0.63, "below_conduction_band_eV": 4.33}]}, "structure": {"cell": {"a": 5.562, "c": 7.929}, "sites": [["Sr", "4d", 0, 0.5, 0.25], ["Ga", "2a", 0, 0, 0], ["Nb", "2b", 0, 0, 0.5], ["O", "4e", 0, 0, 0.2501], ["O", "8h", 0.2218, 0.2779, 0]], "relaxed_in": "r²SCAN", "starting_structure": "a calculated one from the Materials Cloud three-dimensional crystals database, as copied in the data set Massive Atomic Diversity"}, "ground_state": {"method": "r²SCAN", "program": "our DFT code", "energy_above_hull_meV_per_atom": 0, "magnetic_order": "none"}, "notes_on_the_results": {"notes": ["VASP then ran HSE06 on three of the defect's structures and on the perfect cell, with the atoms held. Those are the states that were stable in r²SCAN or might become so, and the hybrid hasn't tested any other charge. The valence-band top is the perfect cell's highest level, moved by r²SCAN's step from its k-point to the true top, and the gap of 5.0 eV is HSE06's by our DFT code.", "As the Fermi level rises through the gap, the defect's charge goes from +1 to −1. (+1/−1) lies 0.63 eV above the valence-band top and 4.33 eV below the conduction-band bottom. It takes more than one electron at once (negative U), and there the charge 0 lies 0.18 eV higher.", "Counting from the valence-band top, the study from r²SCAN's energies, in the same gap, has (+1/0) unsettled at 0.42 eV; (0/−1) at 0.68 eV. That study's energy at a charge of 0 isn't plain r²SCAN's, whose self-interaction tends to spread a carrier. The trapped hole's energy is taken from its orbital, as calculated in the same structure without that carrier.", "At a charge of −1, it has 5 O at 2.01 to 2.68 Å, where Sr had 12 O at 2.64 to 2.95 Å (of which 7 O are now 2.99 to 3.65 Å away), and lies 0.9 Å off the site. At a charge of +1, it has 8 O at 2.09 to 2.95 Å, where Sr had 12 O at 2.64 to 2.95 Å (of which 4 O are now 3.05 to 3.50 Å away), and lies 0.6 Å off the site, and one O atom has moved 1.3 Å off its site, and two O have formed a bond of 1.52 Å.", "At a charge of +1, HSE06 leaves a force of 0.9 eV/Å, net of any in the perfect cell, on an atom, so that state might gain up to some tenths of an eV by relaxing. With self-interaction taken out, the study in r²SCAN traps a hole 0.68 eV from the valence-band top, at a charge of 0. Methods can differ by half an eV or more on such a carrier, even on one structure."]}, "run_times": {"this_property": ["Our DFT code, r²SCAN single point (10 atoms, 4×4×4 k-mesh): 7 s on 4 vCPUs (AMD EPYC).", "Our DFT code, HSE06 single point with band energies (10 atoms, 4×4×4 k-mesh, bands at 4 k-points): 27 s on 16 vCPUs (AMD EPYC).", "Our DFT code, r²SCAN single point with band energies (10 atoms, 6×6×6 k-mesh, bands at 4 k-points): 10 s on 4 vCPUs (AMD EPYC).", "Our DFT code, r²SCAN DFPT Γ-point phonons, permittivity and Born charges with their ground state (10 atoms, 4×4×4 k-mesh, further k-points of its own for the field's response): 14 s on 16 vCPUs (AMD EPYC).", "pydefect, finite-size charge corrections, 32 runs: 2 to 3 s each on 4 vCPUs (AMD EPYC), summing to 68 s.", "Its runs, timed or not, include those on the perfect crystal, and the semilocal search for the defect's structures."]}}